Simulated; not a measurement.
{"formula": "PdGe", "space_group": "Pnma", "property": "relaxed structure and ground state", "method": {"name": "SCAN", "program": "VASP 6.6.1", "in_general": "The crystal is relaxed with density functional theory in VASP, a plane-wave PAW code, using SCAN, a meta-GGA functional, with spin. DFT starts from a learned potential's guess (PET-MAD or PET-OMat) where that lies near the starting structure, and from the starting structure too where the guess goes far. A few collinear magnetic orders are tried wherever a moment survives, and the relaxation keeps the starting symmetry unless such an order lowers it. All this is at 0 K, for perfectly ordered crystals, without zero-point energy, spin–orbit coupling, a Hubbard U or long-range dispersion forces. VASP gives the energies, forces and stresses, and our own optimiser moves the atoms and the cell, with the stress corrected for the finite cutoff."}, "values": {"volume_Å3_per_atom": 15.83, "density_g_per_cm3": 9.39, "formation_energy_eV_per_atom": -0.529, "band_gap_eV": 0.0, "magnetic_order": "none"}, "structure": {"cell": {"a": 5.736, "b": 3.55, "c": 6.219}, "sites": [["Pd", "4c", 0.0029, 0.25, 0.1917], ["Ge", "4c", 0.1859, 0.25, 0.5788]], "relaxed_in": "SCAN", "starting_structure": "a measured one from the Crystallography Open Database", "before_relaxation": {"space_group": "Pnma", "cell": {"a": 5.782, "b": 3.481, "c": 6.259}, "sites": [["Pd", "4c", 0.005, 0.25, 0.188], ["Ge", "4c", 0.19, 0.25, 0.575]]}}, "measured": ["Measured at an unlisted temperature: a = 5.782 Å, b = 3.481 Å and c = 6.259 Å (Zeitschrift für Metallkunde 41, 358, 1950; COD 1541126). The relaxed volume is 0.5% larger. In the measured cell, the relaxed fractional coordinates put every atom within 0.04 Å of its measured place."], "notes_on_the_results": {"notes": ["Relaxed PdGe: space group Pnma, 8 atoms in the primitive cell, 15.83 Å³ per atom, 9.39 g/cm³", "Neighbours: Pd has 6 Ge at 2.48 to 2.63 Å and 4 Pd (2 at 2.96 and 2 at 2.97 Å). Ge has 6 Pd at 2.48 to 2.63 Å and 2 Ge at 2.94 Å.", "Formation energy: −0.529 eV per atom, from fcc Pd (space group Fm-3m, ferromagnetic in SCAN, unlike the real metal) and Ge (space group Fd-3m).", "Magnetism: no moments. No lower state came from starting with parallel spins.", "Band gap (SCAN): none, so it is a metal. Its electrons could fill whole bands, but these overlap the next by at least 1.99 eV. The density of states at the Fermi level, averaged over about 0.1 eV, is 0.25 per eV per atom."]}, "run_times": {"this_calculation": ["VASP, SCAN single point, 3 runs (8 atoms, light settings): from 5.8 min (54 k-points, spin-polarised) to 15 min (180 k-points, spin-polarised) on 4 vCPUs (AMD EPYC), summing to 27 min.", "VASP, SCAN single point (8 atoms, 360 k-points): 3.9 min on 16 vCPUs (AMD EPYC).", "The learned potential PET-OMat, finite-difference Hessian to precondition DFT's relaxation, 2 runs (8 atoms): 7 to 8 s each on 4 vCPUs (Intel Xeon).", "VASP, SCAN relaxation, 2 runs (8 atoms): 9.7 min (360 k-points, 4 steps) and 11 min (160 k-points, 5 steps) on 16 vCPUs (AMD EPYC).", "VASP, SCAN single point with band energies (8 atoms, 360 k-points, bands at 176 k-points): 8.4 min on 16 vCPUs (AMD EPYC).", "Together these used 11 vCPU-hours."]}}